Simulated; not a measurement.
{"formula": "YRhTe", "space_group": "F-43m", "property": "elastic stiffness", "method": {"name": "r²SCAN, from the stresses under strains of about 1% with the atoms relaxed, at 0 K", "program": "dft", "known_error": "In our tests of r²SCAN on semiconductors and insulators without moments, the bulk modulus was typically 6% from the measured one (167 crystals), and the shear modulus 4%, mostly too high (57)."}, "notes": ["The constants are the independent ones, in Voigt's notation.", "The first three moduli are a polycrystal's, as Hill's means of Reuss's and Voigt's bounds, and they give the sound speeds and the Debye temperature. The hydrostatic bulk modulus is a single crystal's, in the limit of zero pressure. The minimum conductivity is Cahill's estimate of what vibrations alone would carry in the same solid fully disordered, at high temperature, and isn't the crystal's.", "An elastically stable crystal can still have unstable vibrations.", "The values leave out spin–orbit coupling."], "caution": "The crystal's structure or ground state is in some doubt; see the notes after the results.", "structure": {"cell": {"a": 6.501}, "sites": [["Y", "4a", 0, 0, 0], ["Rh", "4c", 0.25, 0.25, 0.25], ["Te", "4b", 0.5, 0.5, 0.5]], "relaxed_in": "r²SCAN", "starting_structure": "a calculated one from the Alexandria database"}, "values": {"bulk_modulus_GPa": 106, "shear_modulus_GPa": 48.9, "young_modulus_GPa": 127, "poisson_ratio": 0.3, "elastically_stable": true, "elastic_constants_GPa": {"C11": 178, "C12": 69.9, "C44": 45.8}, "density_g_per_cm3": 7.72, "hydrostatic_bulk_modulus_GPa": 106, "bulk_modulus_bounds_GPa": [106, 106], "shear_modulus_bounds_GPa": [48.8, 49.1], "universal_anisotropy_index": 0.03, "bulk_over_shear_modulus": 2.16, "young_moduli_along_x_y_z_GPa": [138, 138, 138], "linear_compressibilities_along_x_y_z_per_TPa": [3.15, 3.15, 3.15], "longitudinal_sound_speed_km_per_s": 4.71, "transverse_sound_speed_km_per_s": 2.52, "mean_sound_speed_km_per_s": 2.81, "debye_temperature_K": 295, "minimum_lattice_thermal_conductivity_W_per_m_K": 0.67}, "ground_state": {"method": "r²SCAN", "program": "dft", "energy_above_hull_meV_per_atom": 0, "magnetic_order": "none"}, "notes_on_the_results": {"notes": ["The remaining notes are on the crystal's structure and ground state.", "Without spin–orbit coupling, a narrow gap in r²SCAN of a compound of Sb, Te, Hg or Tl can be too wide as well as too narrow."]}, "run_times": {"this_property": ["r²SCAN relaxation in a fixed cell for the elastic constants, 2 runs (3 atoms, 9×9×9 k-mesh, 3 steps): 21 s each on 4 vCPUs (AMD EPYC)."]}}